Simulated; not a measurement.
{"step": "Ir(acac)(CO)2* → Ir(acac)(CO)* + CO*", "covered_by": "acac*, 2 in the cell, or 1.2 a nm²", "abbreviations": {"acac": "acetylacetonate, C5H7O2"}, "face": "Ir(111)", "about": "Part of a network of reactions for the thermal atomic layer deposition of Ir on itself. The slab was cut from the crystal at rev-vdW-DF2's lattice (a = 3.859 Å), and is 11.1 Å thick, with its lowest 67% of atoms held. In rev-vdW-DF2's tests of this slab with Cl, CO and an adatom, a finer k-mesh than the energies' moved an energy of adsorption by up to 0.02 eV (1.0%), a wider cell (where the site was the same) by 0.05 eV (2.3%), and more held layers by 0.06 eV (2.9%), where the percentages are of those energies' mean size.", "method": "Plane-wave PAW DFT in our DFT code. rev-vdW-DF2 made the structures and vibrations, from starts that learned potentials proposed, and r²SCAN+rVV10, optB88-vdW and RPBE are single points on those structures. optB88-vdW is close kin to rev-vdW-DF2, so their agreement shows little. RPBE has no dispersion, so it binds large fragments too weakly, to the slab and to each other. A star marks what is adsorbed. Energies are electronic, with no zero-point energy unless they say so. PET-MAD ran with D3 dispersion. The slab is Ir150, with its lowest 100 atoms held, in a cell of 1.61 nm² by 30 Å, with a dipole correction. Its k-mesh is 2×2 shifted for structures and 3×3 shifted for energies, which are extrapolated from a Gaussian smearing of 0.2 eV. Each energy had a search for lower electronic states. rev-vdW-DF2's also tested for a magnet, and the other methods have spin only where it found one. In a bond or a structure the slab's atoms are marked (s) and the layer's (l), and z is from the slab's highest atom under the layer alone. Atoms count as bonded within 1.22 times the sum of their covalent radii plus 0.1 Å, and hollows of different stacking aren't told apart. Wavenumbers are with the slab held still, so by the reduced mass the stretch of a bond to one of its atoms is too low, by up to about half where that atom is much the lighter. The layer is held still too, so the stretch of a heavy atom's bond to one of its light atoms can be several times too low. The layer's copies are spectators, and whatever the equation names is added to them. Every structure has that same count, which stay whole on the slab but are arranged anew, and its energy is taken against the layer alone, as its own search arranged it, which needn't be the lowest way. What is added can squeeze the spectators into the rest of a small cell, which can cost more than on a wide face at this coverage. Only a metal atom that is added, bare or in a complex, may bond to spectators, and not if one of its ligands is their like. Any other bond to one counts as another species, and so as another step. Whether such a layer would form, or last at a process's temperature, isn't tested here. Each reactant and product is at its lowest found, in a cell of its own with the whole layer. But Ir(acac)(CO)2* was sought by landing the free molecule, so a lower form may lie behind a barrier. A path may pass through such a form, and the values still count from the given one.", "the_layer_alone_in_rev-vdW-DF2": {"copies_by_their_bonds": {"C to 1 Ir (×2); O to 1 Ir (×2)": 2}}, "search": "The learned potential PET-MAD began 18 scans and 40 guesses with the bonds half made, tried tops in 96 further arrangements of the spectators, and refined the lowest. DFT tried 3 of its lowest paths, and a lower one may exist. Moves between sites, of the spectators too, are taken to be faster than the step.", "known_errors": ["Against 15 barriers of small molecules on Ru, Rh, Ir and NiAl, derived from measurements (three are those of functionals that match molecular beams, one of them RPBE), the mean absolute error was 0.41 eV (46% of the mean size) in rev-vdW-DF2, 0.50 (55%) in r²SCAN+rVV10, 0.35 (39%) in optB88-vdW and 0.16 (18%) in RPBE. On average rev-vdW-DF2 put the 7 from the gas 0.56 eV (77%) too low, the 5 splittings on the surface 0.29 eV (31%) too low and the 3 recombinations 0.28 eV (22%) too high. In rev-vdW-DF2, 29 differences between them of over 0.2 eV (0.87 on average) were 58% off, and 86% had the right sign. So rev-vdW-DF2 missed our pass mark (0.2 eV and 25%, with differences under 50% off and 85% right in sign). RPBE met it. Trends between faces are barely tested. No measured case had a halogen, a precursor or a large ligand, or was on Mo or a silicide.", "In all 26 whole reactions that were checked against tabulated enthalpies (of metal halides, carbonyls and RuO₄), all four methods put the way from the gaseous precursor to the film too far uphill, by a mean 1.6 to 1.9 eV a molecule (47% to 57% of the mean size). Their spread doesn't show this error, and how it's shared among the steps is unknown.", "That check is of clean faces. Among spectators only two values were checked, water's binding among O on Ru and CO's barrier to burning among O on Rh (with 0.44 of a layer, against the measured 0.5), and the mean absolute error was 0.18 eV (20% of the mean size) in rev-vdW-DF2, 0.33 (37%) in r²SCAN+rVV10, 0.18 (21%) in optB88-vdW and 0.27 (30%) in RPBE. These are too few for a pass.", "A lower arrangement may exist. A fragment that is no step's reactant has seldom had such a start.", "Of 161 random states and tops on covered faces, a search twice as long from another seed found one lower by over 0.1 eV for 29 (18%), by 1.12 eV at most, and only a higher one for 25. It found one for 1 of the 2 that had none.", "In 14 random cases with no spin in the narrower cells, VASP's r²SCAN+rVV10 gave the saddles' heights over their two ends within 0.008 eV of this program's on average (1.0% of their mean size), and 0.04 eV at worst."], "outcome": "The top is a saddle that was converged on DFT's forces, with a negative curvature along its mode. DFT relaxations from its two sides gave the structures before and after it. Those could stop at 0.05 eV/Å, so either may be a shelf and no true minimum.", "top_above_the_reactants_eV": {"covered": {"rev-vdW-DF2": 0.53, "r²SCAN+rVV10": 0.54, "optB88-vdW": 0.47, "RPBE": 0.36, "range": "0.18 eV, 38% of their mean size (0.07 eV without RPBE)"}, "clean": {"rev-vdW-DF2": 0.42, "r²SCAN+rVV10": 0.35, "optB88-vdW": 0.45, "RPBE": 0.79}}, "top_above_the_free_molecule_eV": {"covered": {"rev-vdW-DF2": -2.21, "r²SCAN+rVV10": -2.78, "optB88-vdW": -2.39, "RPBE": 0.02, "range": "2.80 eV, 151% of their mean size (0.57 eV without RPBE)", "signs": "too near zero to tell"}, "clean": {"rev-vdW-DF2": -2.57, "r²SCAN+rVV10": -3.22, "optB88-vdW": -2.55, "RPBE": -0.18}}, "rise_of_the_top_from_the_clean_face_eV": {"rev-vdW-DF2": 0.35, "r²SCAN+rVV10": 0.43, "optB88-vdW": 0.16, "RPBE": 0.2, "range": "0.27 eV, 95% of their mean size (0.27 eV without RPBE)", "signs": "agree"}, "entrance": "PET-MAD pressed the molecule through the layer onto the slab and lifted it off in several ways, and DFT relaxed only the highest point of the lowest one or two, with the height of its centre held and springs that keep its bonds from stretching far, which can raise it. A point whose layer then moved by over 0.8 Å is passed over, so the easiest way in may be lower. It lay 4.1 Å from the slab, and at -0.38 eV against the free molecule in rev-vdW-DF2. So no clear barrier over the gas was seen, but the potential may hide one further in. The layer moved by up to 0.7 Å in that relaxation, so a point further in may lie higher.", "rates": {"about": "By transition-state theory, at kT/h over the highest in free energy of the top and the two sides, with no tunnelling, diffusion or count of equivalent paths. Where two fragments meet, a constant is per site, and is to be multiplied by both coverages. The adsorbate's atoms vibrate harmonically on a rigid slab, with imaginary modes and those under 50 cm⁻¹ raised to that, which understates the entropy of what is loosely bound. They leave out the layer's own vibrations and the entropy of its arrangements. The products apart have no energy here, so no rise to them is counted.", "°C": [200, 300, 400], "forward": {"rev-vdW-DF2_zero_point_change_to_the_top_eV": -0.03, "rev-vdW-DF2_prefactor_over_the_top_at_300_°C_per_s": "3.7e+13", "log10_rate_constant_per_s": {"rev-vdW-DF2": [8.2, 9.2, 9.9], "r²SCAN+rVV10": [8.1, 9.1, 9.8], "optB88-vdW": [8.9, 9.7, 10.3], "RPBE": [10.0, 10.7, 11.2], "range": [1.9, 1.6, 1.4], "range_without_RPBE": [0.8, 0.6, 0.5]}}, "from_the_gas": {"about": "Of an ideal gas that is trapped at every collision, and then either leaves or takes this step, on 15 sites a nm². It assumes a free way to where the path begins, which may be a ready hole in the layer, so the real chance may be orders of magnitude lower.", "collisions_per_site_and_s_at_10_Pa": [4300.0, 3900.0, 3600.0], "log10_chance_per_collision_if_the_way_in_is_free": {"rev-vdW-DF2": [0.0, 0.0, 0.0], "r²SCAN+rVV10": [0.0, 0.0, 0.0], "optB88-vdW": [0.0, 0.0, 0.0], "RPBE": [-5.8, -5.7, -5.6], "range": [5.8, 5.7, 5.6], "range_without_RPBE": [0.0, 0.0, 0.0]}}}, "in_rev-vdW-DF2": {"apart": {"Ir(acac)(CO)2*": "Ir to 3 Ir; C to 1 Ir (×2)"}, "along_the_path": {"before": {"eV_against_the_top_on_the_structures_mesh": -0.41, "parting_Ir1–C18_Å": 2.06, "bonded": "Ir to 3 Ir; C to 1 Ir (×2)"}, "top": {"eV_against_the_top_on_the_structures_mesh": 0.0, "parting_Ir1–C18_Å": 2.92, "bonded": "Ir to 3 Ir; C to 1 Ir (×2)"}, "after": {"eV_against_the_top_on_the_structures_mesh": -0.2, "parting_Ir1–C18_Å": 3.29, "bonded": "Ir to 3 Ir; C to 1 Ir; C to 2 Ir"}}, "at_the_top": {"bonds_to_the_slab_Å": {"Ir1–Ir(s)": [2.52, 2.7, 2.71], "C16–Ir(s)": [1.99], "C18–Ir(s)": [1.88]}, "own_bonds_Å": {"C2–C6": 1.5, "Ir1–O7": 2.06, "C6–O7": 1.28, "C6–C8": 1.41, "C8–C10": 1.39, "C10–C11": 1.5, "Ir1–O15": 2.01, "C10–O15": 1.3, "Ir1–C16": 1.98, "C16–O17": 1.19, "C18–O19": 1.17}, "bader_charge_e": -0.31, "bader_charges_e": {"Ir1": 0.69, "C2": 0.0, "C6": 0.74, "O7": -1.05, "C8": -0.03, "C10": 0.69, "C11": 0.01, "O15": -1.06, "C16": 0.78, "O17": -1.12, "C18": 0.88, "O19": -1.11}, "work_function_eV": {"the_layer_alone": 4.45, "with_it": 4.14}, "wavenumbers_cm-1": "170i 42 46 52 57 66 68 79 89 96 140 154 163 182 225 228 244 261 281 378 413 444 460 463 478 516 525 601 633 674 772 925 935 997 1008 1011 1013 1170 1256 1338 1347 1351 1399 1402 1424 1430 1485 1523 1746 1892 2909 2938 2984 3004 3038 3048 3115", "to_the_nearest_spectators_Å": ["O17–H(l) 2.25", "H5–O(l) 2.33"], "structure_Å": "Ir1 0.00 0.00 2.11; C2 1.96 -3.41 3.87; H3 2.19 -3.29 4.94; H4 1.67 -4.46 3.70; H5 2.87 -3.20 3.29; C6 0.86 -2.48 3.47; O7 1.22 -1.29 3.15; C8 -0.48 -2.94 3.52; H9 -0.64 -3.98 3.79; C10 -1.60 -2.14 3.36; C11 -2.98 -2.66 3.64; H12 -3.57 -2.61 2.71; H13 -2.96 -3.70 3.99; H14 -3.48 -2.02 4.38; O15 -1.59 -0.90 2.95; C16 1.49 1.31 2.13; O17 2.09 1.83 3.02; C18 -2.10 1.99 1.76; O19 -2.44 2.29 2.84; Ir(s) -0.03 -1.15 -0.13; Ir(s) -1.43 1.25 0.17; Ir(s) 1.38 1.24 0.14; H(l) 3.13 3.60 3.93; O(l) 4.64 -3.73 1.87"}}, "run_times": ["a search for a fragment's layers with the learned potential PET-MAD (276 atoms): 7,503 s on 16 vCPUs (AMD EPYC).", "anneals by molecular dynamics, and relaxations with a learned potential, and not DFT (178 atoms): 108 s on one shared H100.", "relaxations with a learned potential, and not DFT (178 atoms): 2 s on one shared H100.", "rev-vdW-DF2 relaxation of a slab in our DFT code, 4 runs (178 atoms): 432 to 754 s each on 16 vCPUs (AMD EPYC).", "a run of our DFT code that needed more memory, 3 runs (178 to 197 atoms): 257 to 432 s each on 16 vCPUs (AMD EPYC).", "rev-vdW-DF2 single point on a slab in our DFT code, with a search for lower electronic states, 3 runs (178 to 197 atoms): 998 to 2,367 s each on 32 vCPUs (AMD EPYC, Intel Xeon).", "a search for a fragment's poses with the learned potential PET-MAD (169 atoms): 3,458 s on 16 vCPUs (AMD EPYC).", "a search for a step's saddles with the learned potential PET-MAD, 2 runs (169 to 197 atoms): 2,086 to 2,643 s each on 16 vCPUs (AMD EPYC, Intel Xeon).", "a search for a fragment's poses among spectators with the learned potential PET-MAD (197 atoms): 3,902 s on 16 vCPUs (Intel Xeon).", "rev-vdW-DF2 search for a saddle and its ends in our DFT code, with the learned potential PET-MAD choosing the steps (197 atoms): 5,587 s on 16 vCPUs (AMD EPYC).", "r²SCAN+rVV10 single point on a slab in our DFT code, with a search for lower electronic states, 2 runs (178 to 197 atoms): 931 to 1,526 s each on 16 vCPUs (AMD EPYC, Intel Xeon).", "optB88-vdW single point on a slab in our DFT code, with a search for lower electronic states, 2 runs (178 to 197 atoms): 288 to 486 s each on 16 vCPUs (AMD EPYC, Intel Xeon).", "RPBE single point on a slab in our DFT code, with a search for lower electronic states, 2 runs (178 to 197 atoms): 228 to 330 s each on 16 vCPUs (AMD EPYC).", "rev-vdW-DF2 single point on a slab in our DFT code, with a search for lower electronic states (178 atoms): 392 s on 16 vCPUs (Intel Xeon).", "rev-vdW-DF2 force constants of an adsorbate by finite differences in our DFT code, 4 runs (197 atoms): 2,163 to 2,929 s each on 16 vCPUs (Intel Xeon)."]}